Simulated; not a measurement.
{"formula": "MgCdZn2S4", "space_group": "I-42m", "property": "effective masses", "method": {"name": "r²SCAN without spin–orbit coupling or phonons, as the bare bands' conductivity masses, averaged over each edge's carriers at 300 K", "program": "The DFT code and BoltzTraP2 26.3.1", "known_error": "In our tests against HSE06 with spin–orbit coupling, r²SCAN's mean masses were 8% off for the electrons of 12 semiconductors and 13% off for the holes of nine, which were mostly too light."}, "notes": ["A carrier's mass is the harmonic mean over directions.", "The distance to the next band is the least at one k-point, among the states within 0.1 eV of the edge.", "Spin–orbit coupling splits a degenerate valence top, and can make the holes' density-of-states mass lighter.", "The remaining notes are on the crystal's structure and ground state.", "The gap in r²SCAN is typically 20 to 30% too narrow, by our tests."], "structure": {"cell": {"a": 5.55, "c": 11.26}, "sites": [["Mg", "2a", 0, 0, 0], ["Cd", "2b", 0, 0, 0.5], ["Zn", "4d", 0, 0.5, 0.25], ["S", "8i", 0.2425, 0.2425, 0.1347]], "relaxed_in": "r²SCAN", "starting_structure": "a calculated one from the Alexandria database"}, "values": {"electron_mass_mₑ": 0.22, "electron_masses_by_direction_mₑ": {"in the ab plane": 0.22, "along c": 0.23}, "electron_density_of_states_mass_mₑ": 0.22, "effective_density_of_conduction_states_at_300_K_per_cm3": 2.5e+18, "conduction_bottom_at": "Γ", "distance_to_the_next_conduction_band_eV": 1.24, "hole_mass_mₑ": 1.0, "hole_masses_by_direction_mₑ": {"in the ab plane": 0.98, "along c": 1.1}, "hole_density_of_states_mass_mₑ": 2.4, "effective_density_of_valence_states_at_300_K_per_cm3": 9.1e+19, "valence_top_at": "Γ", "distance_to_the_next_valence_band_eV": 0.0}, "ground_state": {"method": "r²SCAN", "program": "dft", "energy_above_hull_meV_per_atom": 25, "magnetic_order": "none"}, "notes_on_the_results": {"notes": ["Two bands meet at the valence top."]}, "run_times": {"this_property": ["r²SCAN single point with band energies (8 atoms, 75 k-points, bands at 38 k-points): 16 s on 4 vCPUs (AMD EPYC).", "r²SCAN single point with band energies, 5 runs (8 atoms, 75 k-points): from 10 s (bands at 170 k-points) to 19 s (bands at 320 k-points) on 16 vCPUs, summing to 64 s.", "BoltzTraP2, band interpolation and Boltzmann transport (8 atoms, 4 bands, 662 irreducible k-points): 16 s on 4 vCPUs (AMD EPYC).", "Together these used 19 vCPU-minutes."]}}